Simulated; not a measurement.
{"formula": "LaF3", "space_group": "P-3c1", "property": "electronic permittivity and Born charges", "method": {"name": "HSE06 perturbation theory, with the ions held, on the structure from r²SCAN", "program": "dft", "known_error": "In our tests of HSE06 on 19 crystals without moments, the electronic permittivity was typically 2% from the measured one, and at worst 35% too low."}, "notes": ["The indices and the reflectance, at normal incidence, hold well below the gap and above the vibrations, and the polarisability is by Clausius and Mossotti's relation. A single permittivity is a mean over directions, and the single index and the reflectance follow from the mean electronic permittivity. The principal indices are listed lowest first, and the birefringence is their spread.", "Tensors have x along a and y in the plane of a and b, and a Born tensor is that of the atom at its site's listed position, with a row for each direction of the field. An element's sites are numbered in the structure's order.", "The structure's stability wasn't tested in HSE06.", "The remaining notes are on the crystal's structure and ground state.", "The gap of a halide in r²SCAN is typically 25 to 35% too narrow, by our tests."], "structure": {"cell": {"a": 7.184, "c": 7.35}, "sites": [["La", "6f", 0.3419, 0, 0.25], ["F", "2a", 0, 0, 0.25], ["F", "4d", "1/3", "2/3", 0.1828], ["F", "12g", 0.0562, 0.3678, 0.9187]], "relaxed_in": "r²SCAN", "starting_structure": "a measured one from the Crystallography Open Database"}, "values": {"electronic_permittivity": 2.63, "refractive_index": 1.62, "principal_refractive_indices": [1.618, 1.623, 1.623], "birefringence": 0.005, "reflectance_below_the_gap": 0.056, "electronic_polarisability_Å3_per_formula_unit": 4.6, "electronic_permittivity_tensor": [[2.63, 0, 0], [0, 2.63, 0], [0, 0, 2.62]], "born_charges_e": [{"site": "La", "mean": 4.1, "tensor": [[4.0, 0, 0], [0, 4.22, 0.02], [0, -0.15, 4.07]]}, {"site": "F1", "mean": -1.38, "tensor": [[-1.73, 0, 0], [0, -1.73, 0], [0, 0, -0.68]]}, {"site": "F2", "mean": -1.37, "tensor": [[-1.68, -0.01, 0], [0.01, -1.68, 0], [0, 0, -0.75]]}, {"site": "F3", "mean": -1.36, "tensor": [[-1.39, 0.12, 0.21], [0.12, -1.02, 0.1], [0.18, 0.1, -1.67]]}]}, "measured": ["Measured: refractive index 1.592 (single crystal, at 1064 nm, 300 K).", "Measured: refractive index 1.6 (tysonite, single crystal).", "Measured: refractive index 1.6 (single crystal, at 550 nm, birefringent)."], "ground_state": {"method": "r²SCAN", "program": "dft", "energy_above_hull_meV_per_atom": 0, "magnetic_order": "none"}, "run_times": {"this_property": ["HSE06 single point (24 atoms, 9 k-points): 12 s on 16 vCPUs (AMD EPYC).", "HSE06 DFPT permittivity and Born charges with their ground state (24 atoms, 9 k-points): 3.2 min on 16 vCPUs (AMD EPYC).", "Together these used 54 vCPU-minutes."]}}